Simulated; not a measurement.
{"formula": "Ag5Au6Sn", "space_group": "Immm", "property": "optical response and colour of a metal", "method": {"name": "r²SCAN", "program": "dft", "known_error": "In our tests on 21 metals, its reflectance near 633 nm missed the measured one by 4 percentage points in the median, but by 19 to 28 in copper, TiN and AuAl₂, and in an earlier test by 38 in VN."}, "notes": ["The spectrum is that of independent particles, without local fields or spin–orbit coupling. The free electrons' damping isn't calculated, but taken as 0.1 eV. The transitions between bands are smeared by 0.1 eV, and their lifetimes, which would smooth peaks and dips, are left out.", "A reflectance is a flat surface's at normal incidence, and the colour is that of its mirror reflection in daylight. They and ε are means over polarisations. The film is free-standing and has that mean ε, and the sunlight is AM1.5G. The sphere is far smaller than the wavelength, and a value for a range is a mean over photon energy.", "r²SCAN puts the filled d bands of Ag and Au too high, so any transitions from them begin too low, in a true metal by some tenths of an eV.", "The lowest plasmon is taken as the first energy at which ε₁ rises through zero with an ε₂ under 2, or under 5 if that zero is sharp."], "values": {"unscreened_plasma_energy_of_free_electrons_eV": 6.9, "least_unscreened_plasma_energy_over_polarisations_eV": 6.8, "polarisation_of_plasmon_and_onset": "none, as they are those of the mean ε", "lowest_plasmon_eV": null, "interband_onset_eV": null, "reflectance_percent": {"450 nm": 58, "550 nm": 72, "633 nm": 81, "650 nm": 82}, "permittivity_at_633_nm": {"ε1": -15, "ε2": 7.8}, "interband_ε2": {"0.5 eV": 129, "0.75 eV": 49, "1 eV": 28, "1.25 eV": 18, "1.5 eV": 11, "2 eV": 7.1, "3 eV": 6.7, "5 eV": 4.3}, "plasmonic_quality_−ε1/ε2_at_633_nm": 2.0, "colour_CIELAB": {"L*": 88, "a*": 1, "b*": 12, "C*": 12}, "sunlight_absorbed_by_an_opaque_piece_percent": 20, "daylight_through_a_10_nm_film_percent": 40, "width_of_hyperbolic_range_eV": 0.0, "absorption_of_a_small_sphere_in_water_um2_per_um3": {"400 to 700 nm": 27, "700 to 1350 nm": 1.7}, "mean_interband_ε2_from_800_to_2500_nm": 38}, "structure": {"cell": {"a": 4.186, "b": 8.151, "c": 12.56}, "sites": [["Ag", "2a", 0, 0, 0], ["Ag", "4i", 0, 0, 0.3265], ["Ag", "4j", 0.5, 0, 0.1634], ["Au", "4h", 0, 0.2502, 0.5], ["Au", "8l", 0, 0.2505, 0.1679], ["Sn", "2d", 0.5, 0, 0.5]], "relaxed_in": "r²SCAN", "starting_structure": "a calculated one from the Alexandria database"}, "ground_state": {"method": "r²SCAN", "program": "dft", "energy_above_hull_meV_per_atom": 32, "magnetic_order": "none"}, "notes_on_the_results": {"notes": ["The free electrons' plasma energy is 6.90 eV (7.0 along a, 6.9 along b and 6.8 along c). The mean ε₁ first rises through zero at 6.66 eV, but with an ε₂ of 3.5 that is too damped to count as a plasmon. With such a loss a zero counts only if its width is under a fifth of its energy, and this one's width is more than that energy. The mean ε has no plasmon up to 23 eV.", "The mean ε₂ of the transitions between bands is already over 1 at 0.3 eV, the lowest energy that is looked at, so no onset is given.", "At 633 nm, depending on the polarisation, it reflects 82% along a, 78% along b and 83% along c, a contrast of 5 points.", "The absorption of a small sphere of it in water has no strong, clear peak between 0.5 and 5 eV, but rises to 85 μm² per μm³ by 5 eV. The sphere's plasmon needs ε₁ near −3.5 and a small ε₂.", "From 5.92 eV to 7.21 eV, ε₁ is negative for one polarisation and positive for another. But to count as hyperbolic it has to be larger in size than ε₂ in both, and no such range is 0.05 eV wide. Within that stretch it comes nearest at 6.14 eV, where ε is −0.14 + 3.6i along a, 0.18 + 3.9i along b and −0.18 + 3.8i along c."]}, "run_times": {"this_property": ["r²SCAN single point with independent-particle optics (12 atoms, 288 k-points, 72-point k-mesh for the optics, 177 bands, k·p interpolation between the k-points): 2.7 min on 4 vCPUs (Intel Xeon)."]}}